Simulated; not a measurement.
{"formula": "B3N3H3Br3", "space_group": "Pnma", "property": "refractive index and optical absorption", "method": {"name": "r²SCAN+rVV10 by independent particles, moved to HSE06's gap, without excitons, local fields, phonons or spin–orbit coupling", "program": "dft", "known_error": "In our tests on three crystals of molecules or rare-gas atoms the refractive index was 6 to 9% too high, partly because their relaxed cells are denser than the measured ones."}, "notes": ["Local fields, which are strong in a molecule or a molecular ion, would lower the index most along its bonds, and can halve the birefringence.", "The onsets rest on HSE06's gap, which is too narrow in such crystals, and leave out excitons, which lower a real edge and so take back much of that error, or reverse it. In our two tests, that gap lay 0.3 and 0.4 eV above the measured edge of absorption.", "The remaining notes are on the crystal's structure and ground state.", "In a crystal of molecules, the gap in r²SCAN+rVV10 was typically 35 to 45% narrower than by G₀W₀ in our tests."], "caution": "Some of these results are doubtful; see the notes after them.", "structure": {"cell": {"a": 14.022, "b": 13.737, "c": 4}, "sites": [["B", "4c", 0.0562, 0.25, 0.0559], ["B", "8d", 0.0749, 0.6599, 0.2123], ["N", "4c", 0.382, 0.25, 0.7984], ["N", "8d", 0.0124, 0.1606, 0.9674], ["H", "4c", 0.3195, 0.25, 0.9255], ["H", "8d", 0.0444, 0.0971, 0.0312], ["Br", "4c", 0.1752, 0.25, 0.3085], ["Br", "8d", 0.1363, 0.5394, 0.3443]], "relaxed_in": "r²SCAN+rVV10", "starting_structure": "a measured one from the Crystallography Open Database"}, "values": {"refractive_index_at_long_wavelengths": 1.72, "electronic_permittivity": 2.96, "refractive_index_at_589_nm": 1.75, "refractive_index_at_589_nm_by_polarisation": {"along a": 1.76, "along b": 1.81, "along c": 1.66}, "birefringence_at_long_wavelengths": 0.137, "birefringence_at_589_nm": 0.146, "abbe_number": 40, "onset_of_direct_absorption_at_1_per_μm_eV": 6.39, "onset_above_band_gap_eV": 0.18, "onset_of_direct_absorption_at_10_per_μm_eV": 6.66, "direct_absorption_at_589_nm_per_μm": 0, "efficiency_of_an_ideal_solar_cell_0.5_μm_thick_by_direct_absorption_percent": 0.0}, "ground_state": {"method": "r²SCAN+rVV10", "program": "dft", "energy_above_hull_meV_per_atom": 70, "magnetic_order": "none"}, "notes_on_the_results": {"notes": ["Every transition is moved up by 0.79 eV, which makes the least direct gap 6.22 eV, as in HSE06. That is also its band gap, to within 0.02 eV.", "The transition across r²SCAN+rVV10's least direct gap, at Γ, is weak: its Kane energy 2|p|²/m is 0.05 eV, as a mean over polarisations (0.01 along a, 0.00 along b and 0.15 along c). Several states lie at each end, and the Kane energy is summed over those at one end. The first transition at that point whose mean Kane energy is 1 eV or more lies 0.43 eV higher.", "Some polarisation reaches 1 per μm at 6.35 eV, and at 6.58 eV all of them do, a spread of 0.24 eV. By axis, it is first reached at 6.56 eV along a, 6.35 eV along b and 6.58 eV along c.", "Up to 13 eV, the mean ε₂, smoothed by 0.1 eV, has peaks of 5.5 at 7.1 eV, 5.0 at 10.2 eV, 4.5 at 11.1 eV and 3.5 at 12.7 eV.", "Spin–orbit coupling, which is left out, narrows the band gap by 0.07 eV, and may move the onsets by as much."]}, "run_times": {"this_property": ["HSE06 single point with band energies (48 atoms, 6 k-points, bands at 7 k-points): 48 s on 16 vCPUs (Intel Xeon).", "r²SCAN+rVV10 single point with independent-particle optics (48 atoms, 24 k-points, 253 bands, k·p interpolation between the k-points): 2.2 min on 16 vCPUs (Intel Xeon).", "r²SCAN+rVV10 single point with independent-particle optics (48 atoms, 24 k-points, 1 k-point for the optics, 96 empty bands): 27 s on 16 vCPUs (Intel Xeon).", "Together these used 56 vCPU-minutes."]}}